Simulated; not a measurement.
{"formula": "GaS", "space_group": "R-3m", "property": "self-trapping of a carrier as a small polaron", "of": {"carrier": "electron"}, "method": {"name": "r²SCAN+rVV10 supercell at one k-point, searched from several distortions in PBEsol, with the carrier's self-interaction avoided by taking its energy from an orbital of the distorted, neutral cell and its forces from a run with a twentieth of it, and corrected for the cell's size", "program": "VASP 6.6.1, with our DFT code for the permittivities, and pydefect 0.10.1 for the correction", "known_error": "In 34 cases in oxides and halides, of which only three were free holes, it agreed with measurement on whether a carrier traps itself."}, "notes": ["A starting distortion around a single atom was calculated for Ga, and for no other element.", "The remaining notes are on the crystal's structure and ground state.", "A real form can lie above another if it is made at high pressure or temperature. DFT can also misrank two forms, as r²SCAN puts rutile above anatase, and hcp Co above bcc.", "The gap in r²SCAN+rVV10 is typically 20 to 30% too narrow, by our tests."], "structure": {"cell": {"a": 3.588, "c": 23.256}, "sites": [["Ga", "6c", 0, 0, 0.0523], ["S", "6c", 0, 0, 0.2351]], "relaxed_in": "r²SCAN+rVV10", "starting_structure": "a calculated one from the Materials Project"}, "values": {"trapping_energy_eV": 0.0}, "ground_state": {"method": "r²SCAN+rVV10", "program": "our DFT code", "energy_above_hull_meV_per_atom": 6, "magnetic_order": "none"}, "notes_on_the_results": {"notes": ["The supercell has 48 atoms, and its images lie 10.8 Å apart. In that cell, at one mean-value k-point, away from Γ, VASP relaxed two starting distortions with PBEsol, in which none bound the electron, and then the likeliest of them with r²SCAN+rVV10. In r²SCAN+rVV10, at that k-point, the undistorted cell's lowest empty orbital is 56% on Ga and 44% on S, counting only what lies within spheres about the atoms, which would miss much of it if it is s-like. The electron's level is the energy of the lowest empty orbital of the distorted, neutral cell.", "A localised electron is only metastable, and costs 0.17 eV more than a free one at the conduction-band bottom. So the trapping energy is given as 0. Its level lies 0.48 eV below that edge, and the distortion costs 0.65 eV.", "22% of its orbital is on one Ga, with 22% on another Ga and 28% in all on two S, up to 4.4 Å away. The first Ga's 3 bonds to S, of 2.33 Å, lengthen by between 0.04 and 0.12 Å, and its bond to Ga, of 2.43 Å, lengthens by 0.01 Å. The Ga moves 0.19 Å relative to those neighbours.", "These energies already include pydefect's correction for the cell's small size, mostly for the ions' polarisation beyond it. It lowers the electron's energy by 0.11 eV and deepens its level by 0.19 eV, but those parts depend on the supercell, and only the totals belong to the crystal. The correction uses a high-frequency permittivity of 4.9 to 6.3 by axis, and a static permittivity of 5.4 to 9.5 by axis.", "The remaining notes are on the crystal's structure and ground state.", "The crystal lies 6 meV per atom above another structure of this formula, a measured one (COD 9008966) in space group P6_3/mmc."]}, "run_times": {"this_property": ["Our DFT code, r²SCAN single point, 2 runs (4 atoms): 3 s (100 k-points) and 9 s (512 k-points) on 4 vCPUs (Intel Xeon).", "Our DFT code, r²SCAN single point with band energies, 2 runs (4 atoms, 100 k-points): 3 s (bands at 25 k-points) and 5 s (bands at 94 k-points) on 4 vCPUs (Intel Xeon).", "Our DFT code, r²SCAN DFPT Γ-point phonons, permittivity and Born charges with their ground state (4 atoms, 242 k-points, 512-point k-mesh for the density and further k-points of its own for the field's response): 44 s on 4 vCPUs (Intel Xeon 6975P-C).", "pydefect, finite-size charge corrections: 5 s on 4 vCPUs (AMD EPYC)."]}}